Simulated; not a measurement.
{"formula": "Ca2Pd3As3", "space_group": "Immm", "property": "relaxed structure and formation energy", "method": {"name": "r²SCAN", "program": "dft", "known_error": "On compounds other than oxides and halides in our tests, it missed measured formation enthalpies by 0.06 eV per atom and volumes by 1.6% on average. Its competing phases and elements may have used any of our builds. Put on one zero, their energies agreed within 0.13 meV per atom in nine of ten, but about one magnetic run in fifty ended in another state."}, "notes": ["A learned potential took the relaxation's first steps, and DFT finished it. No distortion of lower symmetry was looked for, except any that an order of spins or orbitals brings, so the crystal may be unstable against one.", "The hull is built from a list of measured and predicted phases of these elements, in the same method. Most of those were relaxed by a learned potential and then loosely by DFT, which in a few left the potential's cell as it was.", "In our tests the cohesive energies of 22 transition metals missed by 0.4 eV per atom on average, and a compound carries its elements' errors in proportion.", "The states at the Fermi level are averaged over about 0.1 eV.", "A label such as Ca1 counts that element's sites, in the structure's order.", "The formation energy is relative to fcc Ca, fcc Pd (ferromagnetic in r²SCAN, unlike the real metal; the moments lower that metal by about 10 meV per Pd atom) and black As (not its usual form).", "Our list of phases has no other structure of this formula, so none was compared."], "structure": {"cell": {"a": 4.142, "b": 4.282, "c": 35.629}, "sites": [["Ca", "4i", 0, 0, 0.1765], ["Ca", "4j", 0.5, 0, 0.4295], ["Pd", "2a", 0, 0, 0], ["Pd", "2c", 0.5, 0.5, 0], ["Pd", "4j", 0.5, 0, 0.11], ["Pd", "4j", 0.5, 0, 0.2474], ["As", "4i", 0, 0, 0.2891], ["As", "4i", 0, 0, 0.3585], ["As", "4j", 0.5, 0, 0.0417]], "relaxed_in": "r²SCAN", "before_relaxation": {"source": "a guess, made by putting other elements into another crystal's structure, and relaxing or resizing it with learned potentials", "space_group": "Immm", "cell": {"a": 4.149, "b": 4.276, "c": 35.637}, "sites": [["Ca", "4i", 0, 0, 0.1777], ["Ca", "4j", 0.5, 0, 0.4283], ["Pd", "2a", 0, 0, 0], ["Pd", "2c", 0.5, 0.5, 0], ["Pd", "4j", 0.5, 0, 0.1101], ["Pd", "4j", 0.5, 0, 0.2472], ["As", "4i", 0, 0, 0.2893], ["As", "4i", 0, 0, 0.3586], ["As", "4j", 0.5, 0, 0.0421]]}}, "values": {"formation_energy_eV_per_atom": -0.917, "energy_above_hull_meV_per_atom": 0, "cohesive_energy_eV_per_atom": 4.05, "band_gap_eV": 0.0, "states_at_fermi_level_per_eV_per_atom": 0.32, "unenhanced_sommerfeld_coefficient_mJ_per_K2_per_mol_of_atoms": 0.76, "density_g_per_cm3": 6.56, "volume_Å3_per_atom": 19.75, "magnetic_order": "none", "dimensions_of_bonding": 3, "is_polar": false, "nearest_neighbours_Å": {"Pd–As": 2.42, "As–As": 2.47, "Ca–As": 3.15, "Ca–Pd": 3.15}, "neighbours": {"Ca1": "6 Pd (2 at 3.15, 2 at 3.27 and 2 at 3.45 Å) and 8 As (4 at 3.22 and 4 at 3.23 Å)", "Ca2": "6 As (4 at 3.15 and 2 at 3.27 Å) and 8 Pd (2 at 3.26, 4 at 3.29 and 2 at 3.30 Å) [CaAs₆ trigonal prism]", "Pd1 and Pd4": "4 As at 2.51 to 2.55 Å, 4 Pd at 2.98 Å and 4 Ca at 3.27 to 3.45 Å", "Pd2": "4 As at 2.61 Å, 4 Pd at 2.98 Å and 4 Ca at 3.26 Å", "Pd3": "3 As (2 at 2.42 and 1 at 2.43 Å) and 2 Ca at 3.15 Å [PdAs₃ trigonal plane]", "As1": "1 As at 2.47 Å, 4 Pd (2 at 2.51 and 2 at 2.55 Å) and 4 Ca at 3.22 Å", "As2": "2 Pd at 2.42 Å, 1 As at 2.47 Å and 6 Ca (4 at 3.23 and 2 at 3.27 Å)", "As3": "5 Pd (1 at 2.43, 2 at 2.55 and 2 at 2.61 Å) and 4 Ca at 3.15 Å"}, "lowest_mixture_of_other_formulas": [{"formula": "Ca3Pd4As4", "space_group": "Pmmm", "share_of_atoms": 0.859, "formation_energy_eV_per_atom": -0.964, "structure_is_by_analogy": true}, {"formula": "CaPd3As2", "space_group": "C2/m", "share_of_atoms": 0.094, "formation_energy_eV_per_atom": -0.775, "structure_is_from": "Alexandria"}, {"formula": "PdAs2", "space_group": "Pa-3", "share_of_atoms": 0.047, "formation_energy_eV_per_atom": -0.345, "structure_is_from": "the Materials Project"}], "energy_above_that_mixture_meV_per_atom": 0}, "notes_on_the_results": {"notes": ["Through its 8 As, Ca1 shares faces with 4 Ca, edges with 6 Ca and 6 Pd, and corners with 4 Ca and 12 Pd. Through its 6 As, Ca2 shares faces with 2 Ca, edges with 4 Ca and 8 Pd, and corners with 8 Ca (Ca–As–Ca 135 to 142°) and 8 Pd. Through their 4 As, Pd1 and Pd2 each share edges with 4 Ca and 6 Pd, and corners with 8 Ca and 4 Pd (Pd–As–Pd 125 to 126°). Through its 3 As, Pd3 shares edges with 6 Ca, and corners with 4 Ca and 6 Pd (Pd–As–Pd 125 to 126°). Through its 4 As, Pd4 shares edges with 4 Ca and 4 Pd, and corners with 8 Ca and 4 Pd (Pd–As–Pd 109 to 117°).", "The relaxed crystal is itself among the listed phases, one built by analogy with a form of Sr₂Pd₃P₃.", "No lower state came from starting with parallel spins."]}, "run_times": {"relaxation_and_ground_state": ["The learned potential PET-MAD, first guess at the structure, which DFT may not use (16 atoms): 12 s on 4 vCPUs (Intel Xeon).", "r²SCAN single point, 2 runs (16 atoms): 21 s (144 k-points, light settings) and 27 s (49 k-points, spin-polarised) on 4 vCPUs (AMD EPYC).", "r²SCAN single point, 3 runs (16 atoms): from 13 s (144 k-points, spin-polarised, light settings) to 16 s (288 k-points) on 16 vCPUs (AMD EPYC), summing to 44 s.", "r²SCAN relaxation, 2 runs (16 atoms, 5 steps): 17 s (140 k-points) and 30 s (288 k-points) on 16 vCPUs (AMD EPYC).", "r²SCAN single point with band energies (16 atoms, 160 k-points, bands at 146 k-points): 30 s on 16 vCPUs (AMD EPYC).", "Together these used 36 vCPU-minutes."]}}